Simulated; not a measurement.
{"property": "binding energies and charge levels of a defect pair", "host": "monoclinic HfO₂", "formula": "HfO2", "space_group": "P2_1/c", "defect": "In on a site of Hf next to an interstitial Cu", "symbol": "In_Hf–Cu_i", "method": "The defects' values and the gaps are calculated by DFT, and not measured. The main ones are the hybrid HSE06's, with PBE0's and r²SCAN's beside them where those were obtained. The program is the DFT code, a plane-wave PAW code, at 420 eV, with one mean-value k-point in each supercell. In every functional the cell is held at r²SCAN's lattice, and the host's sites and the distances between them are r²SCAN's. At each charge r²SCAN relaxed many starts in the small cell (sites, bonds made or broken, spins and random moves), and the best of those in the main cell. HSE06 then relaxed the best few at the charges that might be stable, with further starts where a carrier might settle on one atom. PBE0, whose gap is wider, relaxed HSE06's lowest states again. Charged cells have Kumagai and Oba's correction (Phys. Rev. B 89, 195205), by our own code, with the static permittivity. Band edges are the perfect crystal's in the same functional, a hybrid's from a coarse mesh plus r²SCAN's change to a fine one, and they aren't shifted to the measured gap. As a check of the size, r²SCAN's lowest structures were relaxed again in the large cell. There is no spin–orbit coupling, dispersion term or vibrational energy. Each run's spin is collinear and fixed. Open shells with no net spin were tried only on dangling bonds in a covalent crystal, or where some moments had turned over by themselves. Holes on separate anions were mostly tried only with parallel spins, so their net spin is undecided.", "known_error": "Against 60 measured levels of pairs, most of them in Si and none a deep one in an oxide, this method's HSE06 missed by 0.09 eV on average and by at most 0.42, so close levels or spins may be in the wrong order, and 14 of the 60 came out metastable or at or beyond a band's edge. Against 18 measured binding energies HSE06 missed by 0.21 eV on average and by at most 0.74, nearly always binding too strongly. Other functionals' values weren't checked against measurements. Levels in wide-gap oxides and nitrides are probably less sure, since they move with the share of exact exchange. The large cell moved about 95% of r²SCAN's levels and bindings by 0.09 eV or less, though it tends to move a layered host's further. Searching 61 defects again, with three times the random moves, found a lower state in HSE06 for 5 of them, by 0.2 to 0.5 eV, and at 7 of 183 stable charges.", "definitions": "The two parts are nearest neighbours of their kinds of site, and an interstitial lies beside its partner or on an atom beside it. A binding energy is the separate parts' energy less the pair's, so it's positive where they attract. At a fixed charge the parts share it in the cheapest way that their counted states allow, which may leave a hole (h⁺) or an electron (e⁻) to the crystal. At a given Fermi level each has its own stable charge, and electrons come and go at that level. A neutral defect is the lowest of its neutral state and its charged ones with their carriers given to the crystal, at the band's edge or self-trapped. Each charge has the lowest sites, shape and spin that were found for it, so a level may join states on unlike sites. Levels are thermodynamic. Stable charges, structures and unlabelled values are HSE06's. A level at or just beyond an edge is of a localised state, and may lie inside the real gap, above all where HSE06's is too narrow. Another functional's values are for the same charges, from its own valence band, and may lie outside its own gap. They're left out where no such state was obtained in it, or its lowest isn't counted. A state isn't counted if a carrier has over 30% of its weight spread on the far half of the atoms, so shallow, hydrogen-like levels are missing, and such a donor or acceptor shows as charged across the gap. Nor is one in which the host breaks down at an extreme charge, by joining its anions with more holes than the parts bring or by further atoms leaving their sites, though most that have a milder charge's shape do count, as do most pairs with v_O at +2. Such states weren't searched in full. A state's energy is its cell's less the perfect cell's, with its electrons exchanged at the valence band's top and no reservoir for its atoms. Its nearest atoms are in Å from its middle. An atom's moment is the spin in its share of the cell, which can be a neighbour's dangling bond's. A small v is a vacancy.", "notes_with_values_in_HSE06_unless_they_name_another_method": ["Some of these results are doubtful; see the notes after them."], "band_gap_eV": {"HSE06": 5.69, "PBE0": 6.45, "r2SCAN": 4.59}, "binding_energies": {"at_fixed_charge": [{"reaction": "In_Hf(-1) + Cu_i(+3) → In_Hf–Cu_i(+2)", "binding_eV": {"HSE06": 1.09, "PBE0": 1.09, "r2SCAN": 1.04, "r2SCAN_in_the_large_cell": 1.03}}, {"reaction": "In_Hf(-1) + Cu_i(+2) → In_Hf–Cu_i(+1)", "binding_eV": {"HSE06": 0.82, "PBE0": 0.83, "r2SCAN": 0.78, "r2SCAN_in_the_large_cell": 0.79}}, {"reaction": "In_Hf(-1) + Cu_i(+1) → In_Hf–Cu_i(0)", "binding_eV": {"HSE06": 0.44, "PBE0": 0.45, "r2SCAN": 0.4, "r2SCAN_in_the_large_cell": 0.4}}, {"reaction": "In_Hf(-1) + Cu_i(-1) → In_Hf–Cu_i(-2)", "binding_eV": {"HSE06": 0.13, "PBE0": 0.15, "r2SCAN": 0.15, "r2SCAN_in_the_large_cell": 0.11}}, {"reaction": "In_Hf(-1) + Cu_i(-1) + e⁻ → In_Hf–Cu_i(-3)", "binding_eV": {"HSE06": 0.49}}], "by_fermi_level_in_HSE06": [{"fermi_level": "the host's own trapped hole's", "reaction": "In_Hf(+1) + Cu_i(+3) + 2 e⁻ → In_Hf–Cu_i(+2)", "doubt": "Undecided, since in HSE06 it would move by -0.8 eV with the rearranged states that aren't counted.", "binding_eV": {"HSE06": 0.38}}, {"fermi_level": "mid-gap", "reaction": "In_Hf(-1) + Cu_i(+1) → In_Hf–Cu_i(0)", "binding_eV": {"HSE06": 0.44}}, {"fermi_level": "the conduction band's bottom", "reaction": "In_Hf(-1) + Cu_i(-1) + e⁻ → In_Hf–Cu_i(-3)", "binding_eV": {"HSE06": 0.49}}], "between_neutral_defects_in_HSE06": {"binding_eV": {"HSE06": 4.87}, "with_their_carriers_in_the_crystal": []}}, "stable_charges_in_HSE06": [2, 1, 0, -2, -3], "charge_transition_levels": [{"transition": "(+2/+1)", "above_valence_band_eV": {"HSE06": 0.85, "PBE0": 1.22, "r2SCAN": 0.57, "r2SCAN_in_the_large_cell": 0.57}, "below_conduction_band_in_HSE06_eV": 4.84}, {"transition": "(+1/0)", "above_valence_band_eV": {"HSE06": 2.78, "PBE0": 3.17, "r2SCAN": 2.07, "r2SCAN_in_the_large_cell": 2.08}, "below_conduction_band_in_HSE06_eV": 2.9}, {"transition": "(0/-2)", "above_valence_band_eV": {"HSE06": 5.01, "PBE0": 5.4, "r2SCAN": 4.14, "r2SCAN_in_the_large_cell": 4.15}, "below_conduction_band_in_HSE06_eV": 0.68}, {"transition": "(-2/-3)", "above_valence_band_eV": {"HSE06": 5.33, "r2SCAN": 4.54}, "below_conduction_band_in_HSE06_eV": 0.36}], "levels_of_metastable_charges_between": [{"transition": "(0/-1)", "above_valence_band_eV": {"HSE06": 5.25, "r2SCAN": 4.38}, "below_conduction_band_in_HSE06_eV": 0.43}, {"transition": "(-1/-2)", "above_valence_band_eV": {"HSE06": 4.76, "r2SCAN": 3.9}, "below_conduction_band_in_HSE06_eV": 0.93}], "parts_alone": {"In_Hf": {"stable_charges_in_HSE06": [1, 0, -1], "charge_transition_levels": [{"transition": "(+1/0)", "above_valence_band_eV": {"HSE06": 0.35, "PBE0": 0.73}, "below_conduction_band_in_HSE06_eV": 5.34}, {"transition": "(0/-1)", "above_valence_band_eV": {"HSE06": 0.57, "PBE0": 0.95, "r2SCAN": 0.09, "r2SCAN_in_the_large_cell": 0.07}, "below_conduction_band_in_HSE06_eV": 5.11}]}, "Cu_i": {"stable_charges_in_HSE06": [3, 2, 1, -1], "charge_transition_levels": [{"transition": "(+3/+2)", "above_valence_band_eV": {"HSE06": 0.58, "PBE0": 0.96, "r2SCAN": 0.31, "r2SCAN_in_the_large_cell": 0.33}, "below_conduction_band_in_HSE06_eV": 5.1}, {"transition": "(+2/+1)", "above_valence_band_eV": {"HSE06": 2.4, "PBE0": 2.79, "r2SCAN": 1.68, "r2SCAN_in_the_large_cell": 1.69}, "below_conduction_band_in_HSE06_eV": 3.28}, {"transition": "(+1/-1)", "above_valence_band_eV": {"HSE06": 4.85, "PBE0": 5.25, "r2SCAN": 4.02, "r2SCAN_in_the_large_cell": 4.01}, "below_conduction_band_in_HSE06_eV": 0.84}], "levels_of_metastable_charges_between": [{"transition": "(+1/0)", "above_valence_band_eV": {"HSE06": 5.0, "PBE0": 5.4, "r2SCAN": 4.15, "r2SCAN_in_the_large_cell": 4.14}, "below_conduction_band_in_HSE06_eV": 0.69}, {"transition": "(0/-1)", "above_valence_band_eV": {"HSE06": 4.71, "PBE0": 5.1, "r2SCAN": 3.88, "r2SCAN_in_the_large_cell": 3.87}, "below_conduction_band_in_HSE06_eV": 0.98}]}}, "states": [{"method": "HSE06", "charge": 2, "stable_for_fermi_levels_eV": [0.0, 0.85], "net_spin_μB": 0, "structure": "One In lies 0.33 Å from a 7-fold site of Hf, with 7 O at 2.10 to 2.34 Å and 1 Cu at 2.56 Å. One Cu lies between the sites, with 4 O at 1.80 to 1.82 Å, 1 In at 2.56 Å and 1 Hf at 2.60 Å. Those two atoms are 2.56 Å apart.", "energy_eV": {"HSE06": 3500.694}, "of_which_Kumagai_Oba_correction_eV": 0.451, "nearest_atoms": ["In -0.96 0.09 0.85", "Cu 0.96 -0.09 -0.85", "O 0.54 1.50 -0.11", "O 1.07 -0.88 0.77", "O 1.43 -1.66 -1.63", "O 0.96 0.69 -2.49", "O -2.41 1.30 1.75", "O -1.87 -1.49 1.92", "O 0.05 0.80 2.60", "O -1.37 -1.36 -0.75", "O -1.86 1.22 -0.99", "Hf 2.92 -0.32 -2.54", "O 3.32 1.14 -1.01", "Hf -0.33 2.36 -1.96"], "next_state_found": {"method": "HSE06", "higher_by_eV": {"HSE06": 0.11}, "net_spin_μB": 0, "structure": "One In lies on a 7-fold site of Hf, with 7 O at 2.09 to 2.32 Å. One Cu lies between the sites, with 4 O at 1.79 to 1.82 Å and 2 Hf at 2.58 to 2.59 Å. Those two atoms are 3.03 Å apart."}}, {"method": "HSE06", "charge": 1, "stable_for_fermi_levels_eV": [0.85, 2.78], "net_spin_μB": 1, "structure": "One In lies 0.30 Å from a 7-fold site of Hf, with 7 O at 2.11 to 2.38 Å and 1 Cu at 2.51 Å. One Cu lies between the sites, with 4 O at 1.90 to 1.93 Å, 1 In at 2.51 Å and 1 Hf at 2.58 Å. Those two atoms are 2.51 Å apart. Its largest moments, in μB, are 0.65 on Cu.", "energy_eV": {"HSE06": 3501.539}, "of_which_Kumagai_Oba_correction_eV": 0.134, "nearest_atoms": ["In -0.91 0.10 0.85", "Cu 0.91 -0.10 -0.85", "O 0.49 1.58 -0.09", "O 1.07 -0.93 0.86", "O 1.46 -1.74 -1.68", "O 0.95 0.72 -2.59", "O -2.40 1.30 1.74", "O -1.87 -1.48 1.91", "O 0.04 0.79 2.64", "O -1.36 -1.35 -0.76", "O -1.88 1.22 -1.01", "Hf 2.86 -0.32 -2.53", "O 3.30 1.14 -1.01", "Hf -0.32 2.34 -1.96", "Hf 2.26 -2.53 0.22"], "next_state_found": {"method": "HSE06", "higher_by_eV": {"HSE06": 0.17}, "net_spin_μB": 1, "structure": "One In lies on a 7-fold site of Hf, with 7 O at 2.09 to 2.32 Å. One Cu lies between the sites, with 4 O at 1.89 to 1.92 Å and 2 Hf at 2.54 Å. Those two atoms are 2.98 Å apart. Its largest moments, in μB, are 0.64 on Cu."}}, {"method": "HSE06", "charge": 0, "stable_for_fermi_levels_eV": [2.78, 5.01], "net_spin_μB": 0, "structure": "One Cu lies between the sites, with 5 O at 1.99 to 2.32 Å, 1 In at 2.45 Å and 2 Hf at 2.67 to 2.80 Å. One In lies on a 7-fold site of Hf, with 7 O at 2.12 to 2.48 Å and 1 Cu at 2.45 Å. Those two atoms are 2.45 Å apart.", "energy_eV": {"HSE06": 3504.323}, "of_which_Kumagai_Oba_correction_eV": 0, "nearest_atoms": ["Cu 0.59 -0.25 -1.04", "In -0.59 0.25 1.04", "O 1.16 0.93 -2.54", "O 1.73 -1.80 -1.61", "O -1.16 -1.23 -0.63", "O 0.26 0.92 2.86", "O -2.17 1.41 1.89", "O 1.27 -0.86 1.10", "O 0.66 1.75 0.07", "O -1.65 -1.35 2.06", "O -1.73 1.35 -0.87", "Hf 2.94 -0.19 -2.29", "O -0.70 -1.32 -3.21", "Hf -0.09 -2.85 -1.82", "Hf -0.11 2.43 -1.78"], "next_state_found": {"method": "HSE06", "higher_by_eV": {"HSE06": 0.09}, "net_spin_μB": 0, "structure": "One In lies on a 7-fold site of Hf, with 7 O at 2.16 to 2.34 Å and 1 Cu at 2.65 Å. One Cu lies between the sites, with 5 O at 1.92 to 2.49 Å, 3 Hf at 2.57 to 2.84 Å and 1 In at 2.65 Å. Those two atoms are 2.65 Å apart."}}, {"method": "HSE06", "charge": -1, "stable_for_fermi_levels_eV": null, "net_spin_μB": 1, "structure": "One Cu lies between the sites, with 4 O at 1.95 to 2.42 Å, 1 In at 2.58 Å and 3 Hf at 2.58 to 2.76 Å. One In lies on a 7-fold site of Hf, with 7 O at 2.15 to 2.34 Å and 1 Cu at 2.58 Å. Those two atoms are 2.58 Å apart. Its largest moments, in μB, are 0.26 on Cu, 0.16 on Hf and 0.10 on Hf.", "energy_eV": {"HSE06": 3509.577}, "of_which_Kumagai_Oba_correction_eV": 0.037}, {"method": "HSE06", "charge": -2, "stable_for_fermi_levels_eV": [5.01, 5.33], "net_spin_μB": 0, "structure": "One O lies between the sites, with 3 Hf at 2.07 to 2.18 Å and 4 O at 2.34 to 2.64 Å. One Cu lies between the sites, with 3 O at 1.98 to 2.30 Å, 1 In at 2.43 Å and 4 Hf at 2.71 to 2.84 Å. One In lies on a 7-fold site of Hf, with 6 O at 2.18 to 2.33 Å and 1 Cu at 2.43 Å. A 3-fold site of O is empty, 1.52 Å from the O, 1.57 Å from the Cu and 2.06 Å from the In.", "energy_eV": {"HSE06": 3514.338}, "of_which_Kumagai_Oba_correction_eV": 0.219, "nearest_atoms": ["O 0.16 -1.41 1.02", "Cu 0.91 0.93 -0.84", "In -1.43 0.73 -0.22", "Hf 1.41 -1.74 -0.60", "O -0.21 2.57 -0.93", "Hf 1.00 0.29 1.92", "O 2.58 1.86 -1.88", "O -2.08 -0.73 -1.70", "Hf -1.50 -2.05 2.28", "O -0.59 1.52 1.66", "O -2.54 -0.75 0.99", "O -2.99 1.96 0.77", "O 2.20 2.01 0.73", "O -2.52 1.89 -1.92", "O -0.30 -0.64 3.18", "O 2.71 -0.71 0.98", "O -0.21 -2.93 -1.03", "O -0.67 -3.81 1.68", "Hf 1.55 3.56 -0.66", "Hf 1.98 0.34 -3.31", "O 0.81 -1.21 -2.62", "O 2.22 -3.27 0.76", "O 0.26 1.48 -3.55", "Hf 3.73 0.78 -0.22", "O 3.16 -0.68 -1.68"], "next_state_found": {"method": "HSE06", "higher_by_eV": {"HSE06": 0.12}, "net_spin_μB": 0, "structure": "One In lies on a 7-fold site of Hf, with 7 O at 2.16 to 2.37 Å and 1 Cu at 2.53 Å. One Cu lies between the sites, with 4 O at 1.95 to 2.42 Å, 1 In at 2.53 Å and 4 Hf at 2.56 to 2.85 Å. Those two atoms are 2.53 Å apart."}}, {"method": "HSE06", "charge": -3, "stable_for_fermi_levels_eV": [5.33, 5.69], "net_spin_μB": 1, "structure": "One O lies between the sites, with 3 Hf at 2.09 to 2.17 Å and 4 O at 2.33 to 2.63 Å. One Cu lies between the sites, with 3 O at 2.02 to 2.42 Å, 1 In at 2.39 Å and 4 Hf at 2.64 to 2.81 Å. One In lies on a 7-fold site of Hf, with 6 O at 2.22 to 2.41 Å and 1 Cu at 2.39 Å. A 3-fold site of O is empty, 1.58 Å from the O, 1.46 Å from the Cu and 2.09 Å from the In. Its largest moments, in μB, are 0.22 on In and 0.16 on Cu.", "energy_eV": {"HSE06": 3519.669}, "of_which_Kumagai_Oba_correction_eV": 0.567, "nearest_atoms": ["O 0.23 -1.40 1.06", "Cu 0.85 0.87 -0.85", "In -1.46 0.75 -0.23", "Hf 1.44 -1.69 -0.63", "O -0.15 2.62 -0.98", "Hf 1.01 0.35 1.89", "Hf -1.46 -2.01 2.27", "O -3.00 2.00 0.77", "O -2.56 -0.76 0.99", "O -2.13 -0.74 -1.78", "O -0.54 1.61 1.69", "O -0.31 -0.57 3.17", "O -2.52 1.95 -1.96", "O 2.66 1.97 -1.94", "O 2.21 2.08 0.73", "O -0.21 -2.87 -1.04", "O 2.76 -0.68 0.97", "O -0.66 -3.79 1.66", "O 0.83 -1.17 -2.64", "O 2.24 -3.24 0.73", "Hf 2.01 0.39 -3.29", "Hf 1.59 3.58 -0.71", "O 0.28 1.51 -3.56", "Hf 3.68 0.83 -0.27", "O 3.23 -0.65 -1.73"], "next_state_found": {"method": "HSE06", "higher_by_eV": {"HSE06": 0.76}, "net_spin_μB": 1, "structure": "One Cu lies between the sites, with 4 O at 1.95 to 2.46 Å, 5 Hf at 2.57 to 2.76 Å and 1 In at 2.77 Å. One In lies on a 7-fold site of Hf, with 7 O at 2.11 to 2.60 Å and 1 Cu at 2.77 Å. Those two atoms are 2.77 Å apart. Its largest moments, in μB, are 0.41 on In."}}, {"method": "HSE06", "charge": -4, "stable_for_fermi_levels_eV": null, "net_spin_μB": 0, "structure": "One Cu lies between the sites, with 4 O at 1.98 to 2.53 Å, 5 Hf at 2.56 to 2.78 Å and 1 In at 2.57 Å. One In lies on a 7-fold site of Hf, with 6 O at 2.18 to 2.81 Å and 1 Cu at 2.57 Å. Those two atoms are 2.57 Å apart.", "energy_eV": {"HSE06": 3525.822}, "of_which_Kumagai_Oba_correction_eV": 1.157}, {"method": "HSE06", "charge": -5, "stable_for_fermi_levels_eV": null, "net_spin_μB": 1, "structure": "One Cu lies between the sites, with 2 O at 1.96 to 2.50 Å and 5 Hf at 2.45 to 2.82 Å. One In lies on a 7-fold site of Hf, with 7 O at 2.10 to 2.38 Å. Those two atoms are 3.13 Å apart. Its largest moments, in μB, are 0.33 on Hf and 0.14 on Hf.", "energy_eV": {"HSE06": 3532.673}, "of_which_Kumagai_Oba_correction_eV": 1.831}, {"method": "HSE06", "charge": -6, "stable_for_fermi_levels_eV": null, "net_spin_μB": 0, "structure": "One Cu lies between the sites, with 2 O at 1.98 to 2.47 Å and 5 Hf at 2.46 to 2.85 Å. One In lies on a 7-fold site of Hf, with 7 O at 2.08 to 2.40 Å. Those two atoms are 3.06 Å apart. Of the host's other atoms, these have drawn together: O–Hf from 3.57 to 2.75 Å.", "energy_eV": {"HSE06": 3539.021}, "of_which_Kumagai_Oba_correction_eV": 2.701}], "search": {"charges_tried": [-6, -5, -4, -3, -2, -1, 0, 1, 2, 3], "r2SCAN_relaxations_in_the_small_cell": 563, "r2SCAN_relaxations_in_the_main_cell": 67, "HSE06_relaxations": 41}, "host_crystal": {"lattice": "relaxed in r²SCAN", "primitive_cell_Å": ["5.1140 0.0000 -0.0063", "0.0000 5.1815 0.0000", "-0.8642 0.0000 5.2243"], "atoms_Å": ["Hf 0.8923 0.2168 1.5230", "Hf 3.3574 4.9648 3.6950", "Hf 3.7896 2.8075 1.0828", "Hf 0.4602 2.3740 4.1351", "O -0.1845 3.8465 2.7241", "O 4.4343 1.3350 2.4938", "O 4.0022 1.2557 5.1060", "O 0.2476 3.9258 0.1120", "O 1.6318 0.8613 3.4243", "O 2.6180 4.3202 1.7937", "O 2.1859 3.4521 4.4058", "O 2.0639 1.7294 0.8121"], "static_permittivity_in_r2SCAN_xx_yy_zz": [19.8, 18.3, 15.0], "supercells": {"small": {"atoms": 96, "nearest_image_Å": 10.6}, "main": {"atoms": 144, "nearest_image_Å": 12.4, "matrix": [[-1, 2, -1], [1, 2, 1], [2, -1, -1]], "k_point": [0.23, -0.23, -0.208]}, "large": {"atoms": 288, "nearest_image_Å": 15.9}}}, "notes_on_the_results": {"notes_with_values_in_HSE06_unless_they_name_another_method": ["In_Hf–Cu_i(-2) has more of the host's atoms off their sites than at 0, so its further carriers may be held by the rearranged host as much as by the defect.", "In_Hf–Cu_i(-3) has more of the host's atoms off their sites than at 0, so its further carriers may be held by the rearranged host as much as by the defect.", "In_Hf–Cu_i(-3) has more electrons than such parts usually hold, near the conduction band, so some may be the host's own.", "In_Hf–Cu_i(-3) wasn't searched in full, and its shape wasn't carried to further charges.", "In_Hf–Cu_i(-4) has a state in which atoms of the host have left their sites, which isn't counted, whether the host or a guest holds the further electrons. It would lie under the more positive charges for a Fermi level above 5.32 eV.", "In_Hf(+1) has a state in which atoms of the host have joined or left their sites to take the further holes, which isn't counted. It would lie under the less positive charges for a Fermi level below 0.79 eV. The state that is given lies 0.66 eV above it.", "In_Hf(+2) has a state in which atoms of the host have joined or left their sites to take the further holes, which isn't counted. It would lie under the less positive charges for a Fermi level below 0.59 eV.", "In HSE06 the host traps a hole by itself, 0.10 eV from the band's edge, so a further one that a defect holds no more than 0.05 eV deeper isn't counted."]}, "run_times": ["search of many r²SCAN relaxations, four at a time, in the small cell, 13 runs (96 to 97 atoms): 1,917 to 3,846 s each on 16 vCPUs (AMD EPYC).", "r²SCAN relaxation, in the main cell, 68 runs: 79 to 464 s each on 8 vCPUs (AMD EPYC, Intel Xeon).", "HSE06 band edges, in the primitive cell (12 atoms): 17 s on 32 vCPUs (AMD EPYC).", "r²SCAN band edges, in the primitive cell, 2 runs (12 atoms): 8 to 42 s each on 32 vCPUs (AMD EPYC).", "HSE06 relaxation, in the main cell, 42 runs: 7 to 42 s each on one H100.", "r²SCAN relaxation, in the large cell: 94 s on 32 vCPUs (AMD EPYC).", "r²SCAN relaxation, in the large cell, 5 runs: 7 to 12 s each on one H100.", "PBE0 relaxation, in the main cell, 6 runs: 6 to 13 s each on one H100.", "PBE0 band edges, in the primitive cell (12 atoms): 15 s on 32 vCPUs (AMD EPYC)."]}